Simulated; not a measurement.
{"formula": "YCuTe2", "space_group": "P3m1", "property": "point defect", "of": {"defect": "Cu on Y's site"}, "method": {"name": "HSE06 supercell at one k-point, with the atoms held where r²SCAN+rVV10 left them after a search in PBEsol, and corrected for its size", "program": "VASP 6.6.1, with our DFT code for the band gap and the permittivities, and pydefect 0.10.1 for the correction"}, "notes": ["Charges from 0 to −4 were calculated, in a supercell of 48 atoms whose images lie 11.0 Å apart. There, at one mean-value k-point, away from Γ, VASP relaxed 17 defect structures with PBEsol, and then, with r²SCAN+rVV10, the best at each charge that the defect held. A relaxation stops, often at its first step in the second functional, once it is predicted to gain under 4 meV more in the first or 8 meV in the second, and that gain is counted. One that runs out of steps may have up to 50 meV left. The size correction (after Kumagai and Oba) uses a static permittivity of 13.5 to 18.2 by axis.", "Where Cu has a partly filled d or f shell, its levels are less sure, since its structures and spins come from semilocal functionals, and a hybrid too can misplace such a shell.", "The remaining notes are on the crystal's structure and ground state.", "r²SCAN+rVV10 puts Cu's and Ag's filled d levels too high, so such a compound's gap is typically 0.6 to 1.1 eV too narrow, and can close.", "With spin–orbit coupling a gap in r²SCAN+rVV10 is usually too narrow, so it needn't be nearer the real one than the gap without."], "caution": "Some of these results are doubtful; see the notes after them.", "values": {"host_band_gap_eV": 1.13, "further_charges_may_be_stable": true}, "structure": {"cell": {"a": 4.323, "c": 6.856}, "sites": [["Y", "1a", 0, 0, 0], ["Cu", "1b", "1/3", "2/3", 0.3732], ["Te", "1b", "1/3", "2/3", 0.7523], ["Te", "1c", "2/3", "1/3", 0.2771]], "relaxed_in": "r²SCAN+rVV10", "starting_structure": "a calculated one from the Open Quantum Materials Database"}, "ground_state": {"method": "r²SCAN+rVV10", "program": "our DFT code", "energy_above_hull_meV_per_atom": 29, "magnetic_order": "none"}, "notes_on_the_results": {"notes": ["VASP then ran HSE06 on two of the defect's structures and on the perfect cell, with the atoms held. Those are the states that were stable in r²SCAN or might become so, with any other spin that lay lowest in PBEsol but that neither of the two could hold, and the hybrid hasn't tested any other charge. The valence-band top is the perfect cell's highest level, moved by r²SCAN's step from its k-point to the true top, and the gap of 1.1 eV is HSE06's by our DFT code. These values leave out spin–orbit coupling, which narrows the ground state's gap by 0.23 eV.", "A carrier is widely spread in the hybrid. In so small a cell its exchange with itself and the size correction then make its level too deep, so that isn't settled. In our tests such acceptors came out 0.15 to 0.35 eV deeper than measured.", "As the Fermi level rises through the gap, the defect's charge goes from 0 to −1, then −2. (0/−1) isn't settled: at a charge of 0, a further hole may well be held like the one before it, but this method can't show by how much. (−1/−2) isn't settled, and came out 0.22 eV above the valence-band top and 0.90 eV below the conduction-band bottom. It isn't known whether the defect can turn positive.", "Counting from the valence-band top, the study from r²SCAN+rVV10's energies, in the same gap, has (0/−1) shallow, about 0.021 eV from the valence-band top by a hydrogen-like model; (−1/−2) shallow, about 0.083 eV from the valence-band top by a hydrogen-like model.", "At a charge of −2, it has 3 Te at 2.51 to 2.59 Å and 2 Y at 2.99 Å, where Y had 6 Te at 3.02 to 3.14 Å and 3 Cu at 3.57 Å (of which 3 Cu are now 3.98 to 5.42 Å away and 3 Te are now 4.37 to 4.50 Å away), and lies 2.0 Å off the site. At a charge of −1, with one unpaired electron, it has 3 Te at 2.50 to 2.60 Å and 2 Y at 2.98 Å, where Y had 6 Te at 3.02 to 3.14 Å and 3 Cu at 3.57 Å (of which 3 Cu are now 4.02 to 5.48 Å away and 3 Te are now 4.47 to 4.54 Å away), and lies 2.0 Å off the site.", "At a charge of −1 a carrier has a wide orbital, which in so small a cell gains up to 0.10 eV too much by exchange with itself, so it may be bound that much less.", "At a charge of −2 and −1 it has moved so far that it is really an interstitial beside a vacancy. Only the nearest neighbours are listed, so longer bonds may be left out.", "The remaining notes are on the crystal's structure and ground state.", "Another structure of this formula, one from the Materials Project in space group P2/m, lies 7 meV per atom below the crystal."], "on_the_method": {"known_error": "This sort of defect wasn't checked systematically, but donors' levels deeper than 0.1 eV were 0.3 eV from measured ones on average, and anion vacancies' 0.5 eV."}}, "run_times": {"this_property": ["Our DFT code, r²SCAN single point, 2 runs (4 atoms): 6 s (108 k-points) and 9 s (450 k-points) on 4 vCPUs (AMD EPYC).", "Our DFT code, r²SCAN single point with band energies, 3 runs (4 atoms, 243 k-points): from 10 s (bands at 12 k-points) to 15 s (bands at 142 k-points) on 4 vCPUs (AMD EPYC), summing to 36 s.", "Our DFT code, HSE06 single point with band energies (4 atoms, 196 k-points, bands at 3 k-points): 43 s on 16 vCPUs (AMD EPYC).", "Our DFT code, HSE06 single point (4 atoms, 196 k-points): 27 s on 16 vCPUs (AMD EPYC).", "Our DFT code, r²SCAN single point with band energies (4 atoms, 240 k-points, bands at 4 k-points): 5 s on 4 vCPUs (AMD EPYC).", "Our DFT code, r²SCAN DFPT Γ-point phonons, permittivity and Born charges with their ground state (4 atoms, 196 k-points, 700-point k-mesh for the density and further k-points of its own for the field's response): 81 s on 4 vCPUs (AMD EPYC).", "pydefect, finite-size charge corrections, 17 runs: 2 to 3 s each on 4 vCPUs (Intel Xeon), summing to 35 s.", "Its runs, timed or not, include those on the perfect crystal, and the semilocal search for the defect's structures."]}}